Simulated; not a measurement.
{"formula": "GaAl3P4", "space_group": "P-43m", "property": "a dopant's or impurity's charge states, levels and formation energy", "of": {"defect": "Na on Al's site"}, "series": ["Guests on Al's site in GaAl3P4 (P-43m)", "Na on Al's site in different crystals"], "results": {"r²SCAN": {"method": {"name": "r²SCAN supercell at one k-point, searched from several starting structures in PBEsol, corrected for its size, and set against HSE06's band edges, with the energies of the states that are stable or nearly so from a larger supercell of 96 atoms", "program": "VASP 6.6.1 for the supercells and the alignment of the band edges, and our DFT code for the host's permittivities, gap in HSE06 and competing phases, with our own scripts for the search, the relaxations and the size correction", "known_error": "As it's run here, against 16 measured levels of s and p elements on a site (12 in Si or Ge), this method was 0.09 eV off on average, or 7% of the gap (34% at worst), where guessing mid-gap is 31% off. That passed our mark. It gave no value for 2 more. The tests of the method as it's run here weren't blind: the calculation, and our rules for which values count, were refined after results on those cases had been seen, though nothing was fitted to them. Localised holes have come out as much as 0.8 eV too deep, which for Zn in Ga₂O₃ was 108% of the measured depth. Formation energies were checked only for 8 interstitial 3d metals in Si, and were 0.43 eV (16%) from measured ones on average, and mostly too low.", "formation_energies": "They are VASP's, all raised by 0.02 eV, which is our DFT code's difference from it on single points at a charge of −2, each with its own elements. That is because VASP's PAW files here are lighter."}, "values": {"host_band_gap_in_HSE06_eV": 2.31, "stable_charges": [1, 0, -1, -2], "transition_levels": [{"charges": "+1/0", "above_valence_band_eV": 0.48, "below_conduction_band_eV": 1.83}, {"charges": "0/-1", "above_valence_band_eV": null, "below_conduction_band_eV": null}, {"charges": "-1/-2", "rests_on": "the carrier's orbital in the distorted cell without it, which avoids self-interaction", "above_valence_band_eV": 1.24, "below_conduction_band_eV": 1.06}], "formation_energy_with_fermi_level_at_valence_band_top_eV": {"+3": 3.4, "+2": 3.56, "+1": 2.98, "0": 3.45, "-1": 4.06, "-2": 5.3}, "formation_energy_with_fermi_level_in_mid_gap_eV": 2.91, "growth_for_these_energies": {"favours_the_defect": "most", "chemical_potentials_from_elements_at_0_K_eV": {"Na": -0.71, "Al": -1.18}, "in_equilibrium_with": ["solid NaP from the Materials Project", "solid AlP from the Materials Project"]}, "unpaired_electrons": {"+1": 3, "0": 2, "-1": 1, "-2": 0}}, "bader_charges": {"method": "Bader's partition of r²SCAN's density in our DFT code, on VASP's structures and spins, in units of e. They are usually much smaller than formal charges.", "by_the_cell's_charge": {"+1": {"guest": 0.79, "atom_that_it_replaces": 2.21, "nearest_neighbours": [{"element": "P", "count": 4, "mean_charge": -1.48, "in_the_perfect_crystal": -1.89}]}, "0": {"guest": 0.79, "atom_that_it_replaces": 2.21, "nearest_neighbours": [{"element": "P", "count": 4, "mean_charge": -1.59, "in_the_perfect_crystal": -1.89}]}, "−2": {"guest": 0.78, "atom_that_it_replaces": 2.21, "nearest_neighbours": [{"element": "P", "count": 4, "mean_charge": -1.81, "in_the_perfect_crystal": -1.89}]}}}, "second_code": {"method": "Our DFT code repeated the stable states in r²SCAN as single points on VASP's structures and spins, with its own PAW files and its own energies of the elements. It then searched each for a lower electronic state, with the spin free and the atoms held. The structures, the band edges, any change in a larger supercell and any hydrogen-like estimate are taken from the first calculation, so those aren't checked. For a localised carrier only the closed shell at its structure was repeated, since its energy is taken from that.", "levels_above_valence_band": {"(+1/0)": {"VASP_eV": 0.48, "dft_eV": 0.46, "difference_as_percent_of_the_gap": -0.5}, "(−1/−2)": {"VASP_eV": 1.24, "dft_eV": 1.23, "difference_as_percent_of_the_gap": -0.4}}, "formation_energy_from_the_elements_in_mid_gap": {"VASP_eV": 3.36, "dft_eV": 3.38, "difference_as_percent": 0.7}, "search_by_charge": {"+1": "It found no state more than 0.05 eV lower.", "0": "It found no state more than 0.05 eV lower.", "−2": "It found no state more than 0.05 eV lower."}}}, "HSE06": {"method": {"name": "HSE06 supercell at one k-point, with the atoms relaxed from where r²SCAN left them after a search in PBEsol, and corrected for its size, with r²SCAN's changes of energy in a larger supercell of 96 atoms", "program": "Our DFT code, after the semilocal runs in VASP 6.6.1, with our own scripts for the search, the relaxations and the size correction", "known_error": "As it's run here, against 18 measured levels of s and p elements on a site (13 in Si or Ge), this method was 0.08 eV off on average, or 9% of the gap (36% at worst), and mostly too high, where guessing mid-gap is 32% off. That passed our mark. The tests of the method as it's run here weren't blind: the calculation, and our rules for which values count, were refined after results on those cases had been seen, though nothing was fitted to them. It usually binds a localised hole less deeply than the study in r²SCAN does."}, "values": {"host_band_gap_eV": 2.31, "stable_charges": [1, 0, -1, -2], "transition_levels": [{"charges": "+1/0", "above_valence_band_eV": 0.37, "below_conduction_band_eV": 1.94}, {"charges": "0/-1", "above_valence_band_eV": 0.58, "below_conduction_band_eV": 1.73}, {"charges": "-1/-2", "above_valence_band_eV": 1.08, "below_conduction_band_eV": 1.22}], "capture_of_a_carrier": {"charge_before": -1, "captures": "electron", "zero_phonon_line_eV": 1.22, "relaxation_energy_eV": 0.33, "mean_phonon_energy_meV": 35, "huang_rhys_factor": 9.4, "classical_barrier_to_nonradiative_capture_eV": 0.61, "emission_peak_if_radiative_eV": 0.9, "emission_width_at_300_K_eV": 0.33}}}, "DD-RSH-CAM": {"method": {"name": "DD-RSH-CAM supercell at one k-point, with the atoms relaxed from where r²SCAN left them after a search in PBEsol, and corrected for its size, with r²SCAN's changes of energy in a larger supercell of 96 atoms", "program": "Our DFT code, after the semilocal runs in VASP 6.6.1, with our own scripts for the search, the relaxations and the size correction", "known_error": "As it's run here, against 16 measured levels of s and p elements on a site (13 in Si or Ge), this method was 0.10 eV off on average, or 10% of the gap (42% at worst), and mostly too high, where guessing mid-gap is 31% off. That passed our mark. It gave no value for 2 more. The tests of the method as it's run here weren't blind: the calculation, and our rules for which values count, were refined after results on those cases had been seen, though nothing was fitted to them. Localised holes have come out over 1 eV too deep, which for Li in MgO is over 150% of the measured depth."}, "values": {"host_band_gap_eV": 2.46, "stable_charges": [3, 1, 0, -1, -2], "transition_levels": [{"charges": "+3/+1", "above_valence_band_eV": 0.01, "below_conduction_band_eV": 2.45}, {"charges": "+1/0", "above_valence_band_eV": 0.48, "below_conduction_band_eV": 1.98}, {"charges": "0/-1", "above_valence_band_eV": 0.69, "below_conduction_band_eV": 1.77}, {"charges": "-1/-2", "above_valence_band_eV": 1.2, "below_conduction_band_eV": 1.26}], "capture_of_a_carrier": {"charge_before": -1, "captures": "electron", "zero_phonon_line_eV": 1.26, "relaxation_energy_eV": 0.32, "mean_phonon_energy_meV": 35, "huang_rhys_factor": 9.3, "classical_barrier_to_nonradiative_capture_eV": 0.68, "emission_peak_if_radiative_eV": 0.94, "emission_width_at_300_K_eV": 0.33}}}}, "agreement": "The functionals r²SCAN, HSE06 and DD-RSH-CAM agree that this defect can turn positive (a donor level) or negative (an acceptor level), but not on its charges: in r²SCAN and HSE06 it is stable at a charge of +1, 0, −1 and −2; in DD-RSH-CAM at +3, +1, 0, −1 and −2. A level counts here however deep it is, and needn't dope the crystal. Of the levels that can be compared, (−1/−2) differs most: r²SCAN, HSE06 and DD-RSH-CAM put it 54%, 47% and 49% of the way up their gaps, and differ by 7% of the gap. Levels that aren't settled in r²SCAN are left out of this comparison, and may differ more. These results aren't independent: the hybrids start from r²SCAN's structures and spins, or from each other's, and try no other charge, and r²SCAN takes HSE06's band edges.", "formation_energy_from_the_elements_in_mid_gap": {"about": "The guest comes from its element at 0 K, and any atom that it replaces returns to its own, so no compound limits their chemical potentials. The Fermi level is in the middle of HSE06's gap, and each method has its own lowest charge there. The elements have r²SCAN's structures and magnetic orders in each method, but for weak moments and moves worth under 0.05 eV, and any change that r²SCAN found in a larger supercell is added in each. Unless it's noted otherwise, the r²SCAN and rev-vdW-DF2 values are VASP's, shifted by our DFT code's difference from it on single points in r²SCAN. The HSE06 value comes from the same code and supercells as its levels, with no dispersion forces. The rev-vdW-DF2 value comes from single points in VASP on r²SCAN's structures and spins, at each charge within 0.5 eV of the lowest in r²SCAN. HSE06's and rev-vdW-DF2's formation energies haven't been checked against measurements. The charge in mid-gap is −1 in r²SCAN, −2 in HSE06.", "r²SCAN": {"program": "VASP, shifted towards our DFT code", "charge": -1, "energy_eV": 3.38}, "HSE06": {"program": "our DFT code", "charge": -2, "energy_eV": 3.6, "by_charge_with_fermi_level_at_valence_band_top_eV": {"+1": 3.89, "0": 4.25, "−1": 4.83, "−2": 5.91}}, "rev-vdW-DF2": {"no_value": "In r²SCAN the state in mid-gap has a localised carrier that this functional isn't expected to hold, so it wasn't run."}, "agreement": {"on_the_sign": "they agree", "spread_eV": 0.22, "spread_as_percent_of_the_mean_size": 6}}, "explaining_quantities": {"about": "These are for the first supercell, and the charges that came out stable, except those whose energy is only an estimate. Each functional relaxes from the last one's structure, and stops once it's predicted to gain under 8 meV more (16 in r²SCAN, after its first step), so distances may be a few hundredths of an Å off its own minimum, or still the last one's. One k-point can split bonds that should be equal, by as much as 6% for a soft centre in a narrow gap, and so a splitting of that size doesn't show a real distortion. A guest's move off its site may be false too. Orbitals are Kohn–Sham ones at the supercell's one k-point, which misses the band edges, and count from that functional's own valence-band top with no correction for the cell's charge, so they aren't transition levels. The nearest atoms needn't all be bonded.", "host_band_edges_on_r²SCAN's_structure_with_the_mean_potentials_aligned": {"r²SCAN": {"valence_band_top_eV": 0.0, "conduction_band_bottom_eV": 1.94}, "HSE06": {"valence_band_top_eV": -0.29, "conduction_band_bottom_eV": 2.02}}, "host_static_permittivity_in_r²SCAN_principal_values": [10.0, 10.0, 10.0], "r²SCAN": {"moments_and_shares": "within VASP's atomic spheres", "nearest_atoms_of_the_replaced_atom_Å": {"P": [2.37, 2.37, 2.37, 2.37]}, "by_charge": {"+1": {"no_atom_moved_in_this_functional": true, "nearest_atoms_Å": {"P": [2.67, 2.68, 2.68, 2.71]}, "guest_off_its_site_Å": 0.18, "largest_move_of_a_host_atom_Å": 0.44, "the_cell's_moment_μB": 3, "moment_on_the_guest_μB": 0.02, "highest_filled_orbital": {"eV": -0.42, "percent_on_the_guest": 1}, "lowest_empty_orbital": {"eV": 0.24, "percent_on_the_guest": 2}}, "0": {"nearest_atoms_Å": {"P": [2.63, 2.63, 2.67, 2.68]}, "guest_off_its_site_Å": 0.21, "largest_move_of_a_host_atom_Å": 0.42, "the_cell's_moment_μB": 2, "moment_on_the_guest_μB": 0.02, "highest_filled_orbital": {"eV": 0.11, "percent_on_the_guest": 2}, "lowest_empty_orbital": {"eV": 0.49, "percent_on_the_guest": 3}}, "-1": {"nearest_atoms_Å": {"P": [2.6, 2.6, 2.6, 2.64]}, "guest_off_its_site_Å": 0.21, "largest_move_of_a_host_atom_Å": 0.48, "percent_of_the_trapped_carrier_on_the_guest": 3}, "-2": {"no_atom_moved_in_this_functional": true, "nearest_atoms_Å": {"P": [2.56, 2.57, 2.57, 2.57]}, "guest_off_its_site_Å": 0.02, "largest_move_of_a_host_atom_Å": 0.21, "the_cell's_moment_μB": 0, "highest_filled_orbital": {"eV": 0.34, "percent_on_the_guest": 3}, "lowest_empty_orbital": {"eV": 2.47, "percent_on_the_guest": 0}}}}, "HSE06": {"moments_and_shares": "Hirshfeld's and Voronoi's, in our DFT code", "nearest_atoms_of_the_replaced_atom_Å": {"P": [2.37, 2.37, 2.37, 2.37]}, "by_charge": {"+1": {"nearest_atoms_Å": {"P": [2.69, 2.69, 2.69, 2.71]}, "guest_off_its_site_Å": 0.16, "largest_move_of_a_host_atom_Å": 0.43, "the_cell's_moment_μB": 3, "moment_on_the_guest_μB": 0.12, "highest_filled_orbital": {"eV": -0.35, "percent_on_the_guest": 14}, "lowest_empty_orbital": {"eV": 0.66, "percent_on_the_guest": 7}}, "0": {"nearest_atoms_Å": {"P": [2.62, 2.62, 2.68, 2.69]}, "guest_off_its_site_Å": 0.25, "largest_move_of_a_host_atom_Å": 0.45, "the_cell's_moment_μB": 2, "moment_on_the_guest_μB": 0.09, "highest_filled_orbital": {"eV": 0.05, "percent_on_the_guest": 6}, "lowest_empty_orbital": {"eV": 0.92, "percent_on_the_guest": 8}}, "-1": {"nearest_atoms_Å": {"P": [2.59, 2.59, 2.6, 2.68]}, "guest_off_its_site_Å": 0.19, "largest_move_of_a_host_atom_Å": 0.5, "the_cell's_moment_μB": 1, "moment_on_the_guest_μB": 0.05, "highest_filled_orbital": {"eV": 0.16, "percent_on_the_guest": 6}, "lowest_empty_orbital": {"eV": 0.96, "percent_on_the_guest": 7}}, "-2": {"nearest_atoms_Å": {"P": [2.57, 2.58, 2.58, 2.58]}, "guest_off_its_site_Å": 0.02, "largest_move_of_a_host_atom_Å": 0.22, "the_cell's_moment_μB": 0, "highest_filled_orbital": {"eV": 0.28, "percent_on_the_guest": 6}, "lowest_empty_orbital": {"eV": 2.86, "percent_on_the_guest": 1}}}}, "DD-RSH-CAM": {"moments_and_shares": "Hirshfeld's and Voronoi's, in our DFT code", "nearest_atoms_of_the_replaced_atom_Å": {"P": [2.37, 2.37, 2.37, 2.37]}, "by_charge": {"+3": {"nearest_atoms_Å": {"Al": [2.59, 2.64], "P": [2.62, 2.65, 2.67, 2.7, 2.81, 2.86, 2.94], "Ga": [2.62]}, "guest_off_its_site_Å": 2.13, "largest_move_of_a_host_atom_Å": 1.93, "the_cell's_moment_μB": 1, "moment_on_the_guest_μB": 0.01, "highest_filled_orbital": {"eV": 0.38, "percent_on_the_guest": 1}, "lowest_empty_orbital": {"eV": 1.73, "percent_on_the_guest": 2}}, "+1": {"nearest_atoms_Å": {"P": [2.68, 2.69, 2.69, 2.71]}, "guest_off_its_site_Å": 0.16, "largest_move_of_a_host_atom_Å": 0.43, "the_cell's_moment_μB": 3, "moment_on_the_guest_μB": 0.12, "highest_filled_orbital": {"eV": -0.37, "percent_on_the_guest": 14}, "lowest_empty_orbital": {"eV": 0.87, "percent_on_the_guest": 7}}, "0": {"nearest_atoms_Å": {"P": [2.62, 2.62, 2.68, 2.68]}, "guest_off_its_site_Å": 0.25, "largest_move_of_a_host_atom_Å": 0.45, "the_cell's_moment_μB": 2, "moment_on_the_guest_μB": 0.09, "highest_filled_orbital": {"eV": 0.06, "percent_on_the_guest": 6}, "lowest_empty_orbital": {"eV": 1.12, "percent_on_the_guest": 8}}, "-1": {"nearest_atoms_Å": {"P": [2.58, 2.58, 2.59, 2.67]}, "guest_off_its_site_Å": 0.19, "largest_move_of_a_host_atom_Å": 0.5, "the_cell's_moment_μB": 1, "moment_on_the_guest_μB": 0.05, "highest_filled_orbital": {"eV": 0.17, "percent_on_the_guest": 6}, "lowest_empty_orbital": {"eV": 1.16, "percent_on_the_guest": 7}}, "-2": {"nearest_atoms_Å": {"P": [2.57, 2.57, 2.57, 2.57]}, "guest_off_its_site_Å": 0.02, "largest_move_of_a_host_atom_Å": 0.22, "the_cell's_moment_μB": 0, "highest_filled_orbital": {"eV": 0.29, "percent_on_the_guest": 6}, "lowest_empty_orbital": {"eV": 3.04, "percent_on_the_guest": 1}}}}}, "structure": {"host": {"relaxed_in": "r²SCAN", "relaxed_by": "our DFT code", "cell": {"a": 5.473}, "sites": [["Ga", "1a", 0, 0, 0], ["Al", "3c", 0, 0.5, 0.5], ["P", "4e", 0.2502, 0.2502, 0.2502]], "starting_structure": "an ordered model of a disordered alloy, made by putting other elements into a structure from the Materials Project or the Crystallography Open Database and relaxing it with the learned potential PET-OMat"}, "defect_in_r²SCAN": {"supercell_vectors_Å": [[-5.473, -5.473, 5.473], [-5.473, 5.473, 5.473], [-5.473, 0.0, -10.945]], "the_16_nearest_atoms_from_the_guest_by_charge_Å": {"+1": [["P", -1.47, -1.66, 1.5], ["P", -1.41, 1.54, -1.68], ["P", 1.69, 1.52, 1.42], ["P", 1.61, -1.5, -1.58], ["Al", -2.65, 0.0, 2.68], ["Al", -2.64, 2.77, -0.1], ["Ga", 0.13, 2.76, 2.65], ["Al", -2.64, -2.82, -0.16], ["Ga", 0.2, -2.82, 2.68], ["Al", -2.63, -0.04, -2.9], ["Al", 2.92, -0.04, 2.65], ["Ga", 0.12, -2.77, -2.87], ["Ga", 0.16, 2.77, -2.9], ["Al", 2.89, -2.78, -0.1], ["Al", 2.92, 2.77, -0.13], ["Al", 2.89, -0.01, -2.85]], "0": [["P", -1.45, -1.65, 1.44], ["P", 1.45, -1.65, -1.44], ["P", 1.62, 1.39, 1.61], ["P", -1.62, 1.39, -1.61], ["Ga", -0.04, 2.56, 2.79], ["Ga", 0.04, 2.56, -2.79], ["Al", 2.8, 2.57, -0.04], ["Al", -2.8, 2.57, 0.04], ["Al", -2.74, -0.25, 2.73], ["Al", 2.74, -0.25, -2.73], ["Al", 2.78, -0.27, 2.79], ["Al", -2.78, -0.27, -2.79], ["Ga", -0.03, -2.96, 2.72], ["Ga", 0.03, -2.96, -2.72], ["Al", 2.73, -2.96, -0.03], ["Al", -2.73, -2.96, 0.03]], "-1": [["P", -1.58, 1.56, -1.35], ["P", -1.57, -1.36, 1.56], ["P", 1.36, 1.56, 1.58], ["P", 1.51, -1.54, -1.52], ["Al", 2.67, 0.14, -2.67], ["Al", 2.68, -2.71, 0.15], ["Ga", -0.17, -2.71, -2.69], ["Ga", -0.17, 2.86, -2.62], ["Al", 2.62, 2.87, 0.16], ["Al", 2.62, 0.15, 2.88], ["Al", -2.88, 0.16, -2.62], ["Al", -2.88, -2.64, 0.17], ["Ga", -0.18, -2.64, 2.88], ["Ga", -0.08, 2.84, 2.85], ["Al", -2.86, 2.85, 0.07], ["Al", -2.86, 0.05, 2.84]], "-2": [["P", -1.48, 1.47, -1.49], ["P", 1.48, -1.51, -1.46], ["P", -1.46, -1.52, 1.47], ["P", 1.5, 1.47, 1.48], ["Al", -2.73, -0.08, 2.73], ["Al", -2.73, 2.74, -0.04], ["Al", 2.75, -0.08, -2.72], ["Ga", 0.04, 2.74, 2.75], ["Al", -2.73, 0.02, -2.76], ["Ga", -0.02, 2.74, -2.75], ["Al", 2.76, 2.74, 0.04], ["Al", 2.75, 0.02, 2.76], ["Al", -2.74, -2.8, 0.05], ["Ga", 0.07, -2.8, -2.76], ["Ga", -0.04, -2.8, 2.76], ["Al", 2.76, -2.8, -0.05]]}}}, "notes": {"on all the methods": ["Charges from +4 to −2 were calculated, in a supercell of 48 atoms whose images lie 9.5 Å apart. There, at one mean-value k-point, away from Γ, VASP relaxed 70 defect structures with PBEsol, and then, with r²SCAN, the best at each charge that the defect held. A relaxation stops, often at its first step in the second functional, once it is predicted to gain under 4 meV more in the first or 8 meV in the second (16 after its first step), and that gain is counted. One that runs out of steps may have up to 50 meV left. The size correction (after Kumagai and Oba) uses a static permittivity of 10.0. Of the structures in PBEsol, 36 began from random distortions, at charges of +3, +1, 0, −1 and −2, and twelve of these came to no usable end. Where PBEsol left other forms near the best there, the lowest few were relaxed in r²SCAN too. Last, five in PBEsol began from the best structure of a nearby charge. That stage found no clearly lower state that is counted.", "Only the nearest neighbours are listed, so longer bonds may be left out.", "Every value leaves out spin–orbit coupling, which in r²SCAN narrows the host's gap by 0.02 eV (1%).", "The host was relaxed with its symmetry kept. On a coarser k-mesh that both codes took, VASP's gap with the supercell's PAW files differs from our DFT code's in HSE06 by +0.003 eV (+0.1%), and in DD-RSH-CAM by +0.009 eV (+0.4%).", "DD-RSH-CAM's share of exact exchange comes from the electronic permittivity in r²SCAN, and wasn't made self-consistent. Fitted to the screening in the random-phase approximation on r²SCAN's bands, its inverse range is 1.24 Å⁻¹.", "The search can still miss a lower structure. In 91 settled defects of a random sample, twelve further random starting structures at each charge that they held lowered the least energy at some Fermi level by over 0.1 eV in 11, in r²SCAN's first supercell. The median of those falls was 0.4 eV (17% of the gap), and the largest 1.9 eV. Counting unstable charges too, 27 of 424 states fell by over 0.1 eV. This record's values include no such further random structures.", "To scale any error here, 0.1 eV is 4.3% of this crystal's gap in HSE06. The tests and other runs of ours that the methods' notes cite mostly used earlier builds of the programs."], "on r²SCAN": ["Aligned by the mean electrostatic potential, HSE06's valence-band top lies 0.29 eV below r²SCAN's, and its conduction-band bottom 0.08 eV above r²SCAN's, whose gap is 1.94 eV with the supercell's settings. Unless it is said below, a deep level stays put while those edges move, so its depth changes by that edge's shift.", "With r²SCAN, VASP also relaxed the states that are stable or nearly so in a larger supercell, of 96 atoms whose images lie 13.4 Å apart, and corrected them likewise. That changed their energies by −0.09 eV at +1, +0.10 eV at 0, −0.01 eV at −1, +0.02 eV at −1 with the hole trapped and +0.09 eV at −2. The results include those changes, while the structures and the relaxation that follows a capture are the first cell's. Any other charge takes the change of the nearest one that was repeated without a trapped carrier. Counting from the valence-band top, the first cell alone gave (+1/0) at 0.29 eV; (0/−1) unsettled at 0.69 eV; (−1/−2) at 1.17 eV. A still larger cell might move (+1/0) by up to as much again, either way.", "The level (0/−1) isn't settled, since if the localised hole comes out too deep, it comes out too near the valence band. The crossing (0/−2) doesn't depend on that, and lies 0.93 eV above the valence-band top. At the level (−1/−2) the hole is localised on a single P (one with 2 Al, 1 Ga and 1 Na neighbours), though it is at the point of spreading. Its energy is taken from the orbital that it empties, in the distorted cell with that orbital filled, since r²SCAN would spread it out, and moves with the valence-band top from r²SCAN to HSE06.", "At a charge of −2, it has 4 P at 2.57 Å, where Al had 4 P at 2.37 Å. At a charge of 0, with two unpaired electrons and 56% of the atoms' spin on two P, it has 4 P at 2.63 to 2.68 Å, where Al had 4 P at 2.37 Å. At a charge of +1, with three unpaired electrons and 67% of the atoms' spin on four P, it has 4 P at 2.67 to 2.71 Å, where Al had 4 P at 2.37 Å. At a charge of −1 the defect has the localised hole. 56% of its orbital is on one P. The P's 2 bonds to Al, of 2.30 Å, lengthen by 0.05 Å, its bond to Ga, of 2.31 Å, lengthens by 0.05 Å, and its bond to Na, of 2.57 Å, lengthens by 0.07 Å. The P moves 0.24 Å relative to those neighbours.", "These energies put the crystal 3 meV per atom above its competing phases of other formulas, which is within the functional's error, so it is taken as level with them, which narrows the chemical potentials' range or fixes them.", "The following capture's numbers are only for information, and aren't settled, since the carrier is loosely trapped, and in an earlier test in GaN such a one's emission came out 0.8 eV too low, or 23% of its gap. At a charge of −1 the defect can capture an electron from the conduction-band bottom, which frees 1.06 eV. The atoms then move, by 2.5 amu^½ Å in mass-weighted distance, and give 0.28 eV to phonons, so the emission peaks at 0.79 eV. Of that relaxation, 0.05 eV is the correction for the cell's size, mostly for the ions' polarisation beyond it. The motion and its forces are only those within the cell. By the forces that set off that motion, the phonons' mean energy is 34 meV, and so the Huang–Rhys factor is 8.1. That makes the band 0.23 eV wide at half its height in the cold, and 0.30 eV at 300 K. The two states' parabolas cross 0.55 eV up, which is the classical barrier to capture without light. Any error in HSE06's gap passes into these energies.", "These numbers aren't settled, and are only for information. Counted from the valence-band top, the runs put the level (0/−1) at 0.61 eV.", "With the Fermi level at the valence-band top, the formation energy is 4.16 eV at a charge of +4. By these runs that charge is never stable, and in a larger cell the defect may not keep it.", "At a charge of +2, where it isn't stable, the last carriers may be the band's own, which only so small a cell holds near the defect. In GaN, two holes that spread as far over their neighbours as this one still came out about 0.2 eV too deep, or 6% of its gap, in the larger supercell. The charge 0 is stable by only 0.07 eV, which is within this method's error, so it may not be stable at all.", "The chemical potentials rest on energies at 0 K in r²SCAN, by our DFT code, of the elements, the host and any competing phases, each relaxed within its symmetry and searched for lower magnetic states in small cells. Those phases were picked from lists of known and predicted crystals by earlier calculations and learned potentials' estimates, so one may have been missed. Unmeasured cells that seem to be only the host with a little of the guest weren't counted.", "The formation energy depends only on the difference between the two chemical potentials, and other pairs may give the same."], "on HSE06": ["Our DFT code then relaxed the perfect cell and eight of the defect's structures in HSE06, on the same lattice. The perfect cell's atoms hardly moved. The valence-band top and the gap of 2.31 eV are HSE06's by our DFT code for the crystal's own cell, whose atoms were relaxed likewise, but on a k-mesh and with its symmetry kept. That hardly changed the gap.", "At each structure's end our DFT code searched for a lower electronic state, with the net spin free. The atoms were held in that search, so it can miss a state that is lower only once they have moved. For the states that count it found none more than 0.03 eV lower.", "With r²SCAN, VASP also relaxed the states that are stable or nearly so in a larger supercell, of 96 atoms whose images lie 13.4 Å apart, and corrected them likewise. That changed their energies by −0.09 eV at +1, +0.10 eV at 0, +0.02 eV at −1 and +0.09 eV at −2. HSE06 wasn't run in that cell, and its energies at those charges are given the same changes. A still larger cell might move a level by up to as much again, either way. Any other charge takes the change of the nearest one that was repeated without a trapped carrier. Where its own hole is spread and not trapped, that state takes the change of the one without it.", "As the Fermi level rises through the gap, the defect's charge goes from +1 to 0, then −1, then −2. (+1/0) lies 0.37 eV above the valence-band top and 1.94 eV below the conduction-band bottom. (0/−1) lies 0.58 eV above the valence-band top and 1.73 eV below the conduction-band bottom. (−1/−2) lies 1.08 eV above the valence-band top and 1.22 eV below the conduction-band bottom.", "Counting from the valence-band top, the study from r²SCAN's energies, in the same gap, has (+1/0) at 0.48 eV; (0/−1) unsettled at 0.61 eV; (−1/−2) at 1.24 eV. That study's energy at a charge of −1 isn't plain r²SCAN's, whose self-interaction tends to spread a carrier. The trapped hole's energy is taken from its orbital, as calculated in the same structure without that carrier.", "At a charge of −2, it has 4 P at 2.58 Å, where Al had 4 P at 2.37 Å. At a charge of −1, with one unpaired electron and 57% of the atoms' spin on one P, it has 4 P at 2.59 to 2.68 Å, where Al had 4 P at 2.37 Å. At a charge of 0, with two unpaired electrons and 56% of the atoms' spin on two P, it has 4 P at 2.62 to 2.69 Å, where Al had 4 P at 2.37 Å. At a charge of +1, with three unpaired electrons and 63% of the atoms' spin on four P, it has 4 P at 2.70 Å, where Al had 4 P at 2.37 Å.", "At a charge of +4 it can rearrange, but the best such structure that was found misses being stable by 0.76 eV where it comes nearest: it has 6 P at 2.63 to 3.08 Å, 2 Al at 2.67 to 3.05 Å and 1 Ga at 3.03 Å, where Al had 4 P at 2.37 Å, and lies 1.7 Å off the site, and one P atom has moved 1.7 Å towards the defect's site, and two P have formed a bond of 2.29 Å.", "The defect's own relaxation in HSE06 gained 0.02 eV at +4, 0.02 eV at +3, 0.01 eV at +2, 0.01 eV at +1, 0.01 eV at 0, 0.08 eV at −1 and 0.00 eV at −2. With self-interaction taken out, the study in r²SCAN traps a hole 1.24 eV from the valence-band top, at a charge of −1. Methods can differ by half an eV or more on such a carrier, even on one structure.", "At a charge of −1 the defect can capture an electron from the conduction-band bottom, which frees 1.22 eV. The atoms then move, by 2.5 amu^½ Å in mass-weighted distance, and give 0.33 eV to phonons, so the emission peaks at 0.90 eV. Of that relaxation, 0.07 eV is the correction for the cell's size, mostly for the ions' polarisation beyond it. The motion and its forces are only those within the cell. By the forces that set off that motion, the phonons' mean energy is 35 meV, and so the Huang–Rhys factor is 9.4. That makes the band 0.25 eV wide at half its height in the cold, and 0.33 eV at 300 K. The two states' parabolas cross 0.61 eV up, which is the classical barrier to capture without light. Any error in HSE06's gap passes into these energies. Stiff modes rule the phonons' mean energy, so the Huang–Rhys factor is a lower bound. This hybrid's light, as it's calculated here, wasn't checked against measurement.", "The charge 0 is stable by only 0.10 eV, which is within this method's error, so it may not be stable at all.", "The search can miss holes that are trapped on separate anions, and the hybrid was given a further start for them only where its notes say so, on one choice of atoms. So a state with several holes may lie lower than any here, by some tenths of an eV or more, which would move or add levels on the valence band's side."], "on DD-RSH-CAM": ["Our DFT code then relaxed the perfect cell and eight of the defect's structures in DD-RSH-CAM, on the same lattice. The perfect cell's atoms moved by up to 0.01 Å, which gained 0.01 eV, and the defect's structures were given the same moves beforehand. The valence-band top and the gap of 2.46 eV are DD-RSH-CAM's by our DFT code for the crystal's own cell, whose atoms were relaxed likewise, but on a k-mesh and with its symmetry kept. That widened the gap by 0.01 eV. DD-RSH-CAM's share of exact exchange falls from 100% at short range to 13% at long range, which is the inverse of the crystal's electronic permittivity, and is half way between at 0.4 Å.", "At each structure's end our DFT code searched for a lower electronic state, with the net spin free. The atoms were held in that search, so it can miss a state that is lower only once they have moved. For the states that count it found none more than 0.03 eV lower.", "With r²SCAN, VASP also relaxed the states that are stable or nearly so in a larger supercell, of 96 atoms whose images lie 13.4 Å apart, and corrected them likewise. That changed their energies by −0.09 eV at +1, +0.10 eV at 0, +0.02 eV at −1 and +0.09 eV at −2. DD-RSH-CAM wasn't run in that cell, and its energies at those charges are given the same changes. A still larger cell might move a level by up to as much again, either way. Any other charge takes the change of the nearest one that was repeated without a trapped carrier. Where its own hole is spread and not trapped, that state takes the change of the one without it.", "As the Fermi level rises through the gap, the defect's charge goes from +3 to +1, then 0, then −1, then −2. (+3/+1) lies 0.01 eV above the valence-band top and 2.45 eV below the conduction-band bottom. It takes more than one electron at once (negative U), and there the charge +2 lies 0.32 eV higher. (+1/0) lies 0.48 eV above the valence-band top and 1.98 eV below the conduction-band bottom. (0/−1) lies 0.69 eV above the valence-band top and 1.77 eV below the conduction-band bottom. (−1/−2) lies 1.20 eV above the valence-band top and 1.26 eV below the conduction-band bottom.", "Counting from the valence-band top, the study from r²SCAN's energies, in HSE06's gap of 2.3 eV, has (+1/0) at 0.48 eV; (0/−1) unsettled at 0.61 eV; (−1/−2) at 1.24 eV. That puts (+1/0) 1.83 eV and (−1/−2) 1.06 eV below HSE06's conduction-band bottom. That study's energy at a charge of −1 isn't plain r²SCAN's, whose self-interaction tends to spread a carrier. The trapped hole's energy is taken from its orbital, as calculated in the same structure without that carrier.", "At a charge of −2, it has 4 P at 2.57 Å, where Al had 4 P at 2.37 Å. At a charge of −1, with one unpaired electron and 56% of the atoms' spin on one P, it has 4 P at 2.58 to 2.67 Å, where Al had 4 P at 2.37 Å. At a charge of 0, with two unpaired electrons and 55% of the atoms' spin on two P, it has 4 P at 2.62 to 2.68 Å, where Al had 4 P at 2.37 Å. At a charge of +1, with three unpaired electrons and 63% of the atoms' spin on four P, it has 4 P at 2.68 to 2.71 Å, where Al had 4 P at 2.37 Å. At a charge of +3, with one unpaired electron and 62% of the atoms' spin on two P, it has 2 Al at 2.59 to 2.64 Å, 1 Ga at 2.62 Å and 7 P at 2.62 to 2.94 Å, where Al had 4 P at 2.37 Å, and lies 2.1 Å off the site, and one P atom has moved 1.9 Å towards the defect's site, and two P have formed a bond of 2.29 Å.", "At a charge of +4 it can rearrange, but the best such structure that was found misses being stable by 0.50 eV where it comes nearest: it has 6 P at 2.63 to 3.07 Å, 2 Al at 2.67 to 3.04 Å and 1 Ga at 3.04 Å, where Al had 4 P at 2.37 Å, and lies 1.7 Å off the site, and one P atom has moved 1.7 Å towards the defect's site, and two P have formed a bond of 2.30 Å.", "The defect's own relaxation in DD-RSH-CAM gained 0.02 eV at +4, 0.02 eV at +3, 0.01 eV at +2, 0.01 eV at +1, 0.01 eV at 0, 0.07 eV at −1 and 0.00 eV at −2. With self-interaction taken out, the study in r²SCAN traps a hole 1.24 eV from the valence-band top, at a charge of −1. Methods can differ by half an eV or more on such a carrier, even on one structure.", "At a charge of −1 the defect can capture an electron from the conduction-band bottom, which frees 1.26 eV. The atoms then move, by 2.6 amu^½ Å in mass-weighted distance, and give 0.32 eV to phonons, so the emission peaks at 0.94 eV. Of that relaxation, 0.06 eV is the correction for the cell's size, mostly for the ions' polarisation beyond it. The motion and its forces are only those within the cell. By the forces that set off that motion, the phonons' mean energy is 35 meV, and so the Huang–Rhys factor is 9.3. That makes the band 0.25 eV wide at half its height in the cold, and 0.33 eV at 300 K. The two states' parabolas cross 0.68 eV up, which is the classical barrier to capture without light. Any error in DD-RSH-CAM's gap passes into these energies. Stiff modes rule the phonons' mean energy, so the Huang–Rhys factor is a lower bound. This hybrid's light, as it's calculated here, wasn't checked against measurement.", "That near the valence-band top, and at so high a charge, (+3/+1) may not lie in the gap at all, given the error of the correction for the cell's size.", "The charge 0 is stable by only 0.10 eV, which is within this method's error, so it may not be stable at all.", "The search can miss holes that are trapped on separate anions, and the hybrid was given a further start for them only where its notes say so, on one choice of atoms. So a state with several holes may lie lower than any here, by some tenths of an eV or more, which would move or add levels on the valence band's side.", "At a charge of +3 it has moved so far that it is really an interstitial beside a vacancy."]}, "run_times": ["HSE06 single point, with a search for lower states, in our DFT code, 2 runs (48 atoms): 61 to 158 s each on 8 vCPUs (AMD EPYC, Intel Xeon).", "HSE06 relaxation, with a search for lower states, in our DFT code, 9 runs (48 atoms): 26 to 493 s each on 8 vCPUs (AMD EPYC, Intel Xeon).", "HSE06 band edges of the host in our DFT code (8 atoms): 6 s on 16 vCPUs (AMD EPYC).", "HSE06 relaxation of the host's own cell in our DFT code (8 atoms): 13 s on 8 vCPUs (AMD EPYC).", "HSE06 band edges of the host in our DFT code (8 atoms): 11 s on 8 vCPUs (AMD EPYC).", "DD-RSH-CAM single point, with a search for lower states, in our DFT code, 2 runs (48 atoms): 47 to 70 s each on 8 vCPUs (AMD EPYC).", "DD-RSH-CAM relaxation, with a search for lower states, in our DFT code, 9 runs (48 atoms): 40 to 911 s each on 8 vCPUs (AMD EPYC, Intel Xeon).", "DD-RSH-CAM band edges of the host in our DFT code (8 atoms): 5 s on 16 vCPUs (AMD EPYC).", "DD-RSH-CAM relaxation of the host's own cell in our DFT code (8 atoms): 17 s on 8 vCPUs (AMD EPYC).", "DD-RSH-CAM band edges of the host in our DFT code (8 atoms): 25 s on 8 vCPUs (Intel Xeon).", "HSE06 single point of a reference in our DFT code, 2 runs (1 atoms): 11 to 14 s each on 8 vCPUs (AMD EPYC).", "r²SCAN single point, with a search for lower states, in our DFT code, 5 runs (48 atoms): 26 to 59 s each on 8 vCPUs (AMD EPYC, Intel Xeon).", "r²SCAN single point of a reference in our DFT code, 2 runs (1 atoms): 6 to 7 s each on 8 vCPUs (AMD EPYC, Intel Xeon)."]}